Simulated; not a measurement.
{"formula": "La2IrSi2", "space_group": "C2/m", "property": "Bader charges", "method": {"name": "r²SCAN, with Bader's analysis of the density", "program": "our DFT code", "known_error": "In our tests on over 100 crystals, our DFT code's and VASP's mean charges of an element differed by 0.01 e in the median, and by about 0.3 e at most, in perchlorates, where our DFT code's match a calculation with all the electrons."}, "notes": ["Sites are numbered by element in the order of the structure's list, and are given only where an element's atoms differ by 0.05 e or more.", "A Bader charge is not an oxidation state: in a salt it's usually smaller, and in an alloy it also counts how the atoms share the space.", "Our own script averages the atoms' charges, and gives any maximum of the density on a bond between two like atoms of a non-metal or metalloid to those atoms.", "Electrons between the atoms, as in an electride, count as an atom's unless the density has a maximum there.", "The values leave out spin–orbit coupling."], "values": {"mean_charges_e": {"La": 1.46, "Ir": -1.72, "Si": -0.6}, "charges_of_unlike_sites_e": {"La1": 1.35, "La2": 1.58, "Si1": -0.28, "Si2": -0.92}, "mean_basin_volumes_Å3": {"La": 22.7, "Ir": 27.1, "Si": 22.2}}, "structure": {"cell": {"a": 11.287, "b": 4.248, "c": 11.026, "beta": 117.75}, "sites": [["La", "4i", 0.1079, 0, 0.3994], ["La", "4i", 0.2881, 0, 0.8581], ["Ir", "4i", 0.4541, 0, 0.1928], ["Si", "4i", 0.0353, 0, 0.9128], ["Si", "4i", 0.3994, 0, 0.3855]], "relaxed_in": "r²SCAN", "starting_structure": "a calculated one from the Alexandria database"}, "ground_state": {"method": "r²SCAN", "program": "our DFT code", "energy_above_hull_meV_per_atom": 48, "magnetic_order": "none"}, "run_times": {"this_property": ["Our DFT code, r²SCAN single point with Bader charges (10 atoms, 450 k-points): 14 s on 16 vCPUs (AMD EPYC)."]}}